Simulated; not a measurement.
{"step": "CH3CH2OH* → CH2CH2OH* + H*", "covered_by": "F*, 12 in the cell, or 10.7 a nm²", "face": "Mo(110)", "about": "Part of a network of reactions for the thermal atomic layer deposition of Mo on itself. The slab was cut from the crystal at rev-vdW-DF2's lattice (a = 3.149 Å), and is 6.7 Å thick, with its lowest 50% of atoms held. In rev-vdW-DF2's tests of this slab with Cl, CO and an adatom, a finer k-mesh than the energies' moved an energy of adsorption by up to 0.03 eV (1.5%), a wider cell (where the site was the same) by 0.02 eV (0.8%), and more held layers by 0.02 eV (0.9%), where the percentages are of those energies' mean size. ", "method": "Plane-wave PAW DFT in our DFT code. rev-vdW-DF2 made the structures and vibrations, from starts that learned potentials proposed, and r²SCAN+rVV10, optB88-vdW and RPBE are single points on those structures. optB88-vdW is close kin to rev-vdW-DF2, so their agreement shows little. RPBE has no dispersion, so it binds large fragments too weakly, to the slab and to each other. A star marks what is adsorbed. Energies are electronic, with no zero-point energy unless they say so. PET-MAD ran with D3 dispersion. The slab is Mo64, with its lowest 32 atoms held, in a cell of 1.12 nm² by 25 Å, with a dipole correction. Its k-mesh is 2×2 shifted for structures and 3×3 for energies, which are extrapolated from a Gaussian smearing of 0.2 eV. Each energy had a search for lower electronic states. rev-vdW-DF2's also tested for a magnet, and the other methods have spin only where it found one. In a bond or a structure the slab's atoms are marked (s) and the layer's (l), and z is from the slab's highest atom under the layer alone. Atoms count as bonded within 1.22 times the sum of their covalent radii plus 0.1 Å, and hollows of different stacking aren't told apart. Wavenumbers are with the slab held still, so by the reduced mass the stretch of a bond to one of its atoms is too low, by up to about half where that atom is much the lighter. The layer is held still too, so the stretch of a heavy atom's bond to one of its light atoms can be several times too low. The layer's copies are spectators, and whatever the equation names is added to them. Every structure has that same count, which stay whole on the slab but are arranged anew, and its energy is taken against the layer alone, as its own search arranged it, which needn't be the lowest way. What is added can squeeze the spectators into the rest of a small cell, which can cost more than on a wide face at this coverage. Only a metal atom that is added, bare or in a complex, may bond to spectators, and not if one of its ligands is their like. Any other bond to one counts as another species, and so as another step. Whether such a layer would form, or last at a process's temperature, isn't tested here. Each reactant and product is at its lowest found, in a cell of its own with the whole layer.", "the_layer_alone_in_rev-vdW-DF2": {"copies_by_their_bonds": {"F to 3 Mo": 8, "F to 2 Mo": 4}}, "search": "The learned potential PET-MAD began 18 scans and 40 guesses with the bonds half made, tried tops in 80 further arrangements of the spectators, and refined the lowest. DFT tried 3 of its lowest paths, and a lower one may exist. Moves between sites, of the spectators too, are taken to be faster than the step.", "known_errors": ["Against 15 barriers of small molecules on Ru, Rh, Ir and NiAl, derived from measurements (three are those of functionals that match molecular beams, one of them RPBE), the mean absolute error was 0.41 eV (46% of the mean size) in rev-vdW-DF2, 0.50 (55%) in r²SCAN+rVV10, 0.35 (39%) in optB88-vdW and 0.16 (18%) in RPBE. On average rev-vdW-DF2 put the 7 from the gas 0.56 eV (77%) too low, the 5 splittings on the surface 0.29 eV (31%) too low and the 3 recombinations 0.28 eV (22%) too high. In rev-vdW-DF2, 29 differences between them of over 0.2 eV (0.87 on average) were 58% off, and 86% had the right sign. So rev-vdW-DF2 missed our pass mark (0.2 eV and 25%, with differences under 50% off and 85% right in sign). RPBE met it. Trends between faces are barely tested. No measured case had a halogen, a precursor or a large ligand, or was on Mo or a silicide.", "That check is of clean faces. Among spectators only two values were checked, water's binding among O on Ru and CO's barrier to burning among O on Rh (with 0.44 of a layer, against the measured 0.5), and the mean absolute error was 0.18 eV (20% of the mean size) in rev-vdW-DF2, 0.33 (37%) in r²SCAN+rVV10, 0.18 (21%) in optB88-vdW and 0.27 (30%) in RPBE. These are too few for a pass.", "A lower arrangement may exist. A fragment that is no step's reactant has seldom had such a start.", "Of 161 random states and tops on covered faces, a search twice as long from another seed found one lower by over 0.1 eV for 29 (18%), by 1.12 eV at most, and only a higher one for 25. It found one for 1 of the 2 that had none.", "In 14 random cases with no spin in the narrower cells, VASP's r²SCAN+rVV10 gave the saddles' heights over their two ends within 0.008 eV of this program's on average (1.0% of their mean size), and 0.04 eV at worst."], "outcome": "The top is a saddle that was converged on DFT's forces, with a negative curvature along its mode. DFT relaxations from its two sides gave the structures before and after it. Those could stop at 0.05 eV/Å, so either may be a shelf and no true minimum.", "top_above_the_reactants_eV": {"covered": {"rev-vdW-DF2": 0.94, "r²SCAN+rVV10": 0.88, "optB88-vdW": 1.05, "RPBE": 1.33, "range": "0.45 eV, 43% of their mean size (0.17 eV without RPBE)"}, "clean": {"rev-vdW-DF2": 0.63, "r²SCAN+rVV10": 0.64, "optB88-vdW": 0.71, "RPBE": 0.92}}, "top_above_the_free_molecule_eV": {"covered": {"rev-vdW-DF2": -0.33, "r²SCAN+rVV10": -0.43, "optB88-vdW": -0.31, "signs": "differ, but only by RPBE's"}, "clean": {"rev-vdW-DF2": -0.29, "r²SCAN+rVV10": -0.44, "optB88-vdW": -0.25, "RPBE": 0.78}}, "top_above_the_products_eV": {"covered": {"rev-vdW-DF2": 1.04, "r²SCAN+rVV10": 1.0, "optB88-vdW": 1.0, "RPBE": 1.12, "range": "0.12 eV, 12% of their mean size (0.04 eV without RPBE)"}, "clean": {"rev-vdW-DF2": 1.19, "r²SCAN+rVV10": 1.3, "optB88-vdW": 1.19, "RPBE": 1.1}}, "reaction_energy_eV": {"covered": {"rev-vdW-DF2": -0.1, "r²SCAN+rVV10": -0.12, "optB88-vdW": 0.05, "RPBE": 0.21, "range": "0.33 eV, 275% of their mean size (0.17 eV without RPBE)", "signs": "differ"}, "clean": {"rev-vdW-DF2": -0.55, "r²SCAN+rVV10": -0.67, "optB88-vdW": -0.47, "RPBE": -0.18}}, "rise_of_the_top_from_the_clean_face_eV": {"rev-vdW-DF2": -0.04, "r²SCAN+rVV10": 0.01, "optB88-vdW": -0.07, "signs": "differ, but only by RPBE's"}, "rates": {"about": "By transition-state theory, at kT/h over the highest in free energy of the top and the two sides, with no tunnelling, diffusion or count of equivalent paths. Where two fragments meet, a constant is per site, and is to be multiplied by both coverages. The adsorbate's atoms vibrate harmonically on a rigid slab, with imaginary modes and those under 50 cm⁻¹ raised to that, which understates the entropy of what is loosely bound. They leave out the layer's own vibrations and the entropy of its arrangements.", "°C": [200, 300, 400], "forward": {"rev-vdW-DF2_zero_point_change_to_the_top_eV": -0.17, "rev-vdW-DF2_prefactor_over_the_top_at_300_°C_per_s": "7.8e+11", "log10_rate_constant_per_s": {"rev-vdW-DF2": [3.7, 5.1, 6.2], "r²SCAN+rVV10": [4.3, 5.7, 6.6], "optB88-vdW": [2.4, 4.1, 5.3], "RPBE": [-0.5, 1.7, 3.2], "range": [4.8, 4.0, 3.4], "range_without_RPBE": [1.9, 1.6, 1.3]}}, "backward": {"rev-vdW-DF2_zero_point_change_to_the_top_eV": -0.03, "rev-vdW-DF2_prefactor_over_the_top_at_300_°C_per_s": "1.1e+13", "log10_rate_constant_per_s": {"rev-vdW-DF2": [2.2, 4.2, 5.5], "r²SCAN+rVV10": [2.7, 4.5, 5.8], "optB88-vdW": [2.6, 4.5, 5.8], "RPBE": [1.4, 3.5, 4.9], "range": [1.3, 1.0, 0.9], "range_without_RPBE": [0.5, 0.3, 0.3]}}, "from_the_gas": {"about": "Of an ideal gas that is trapped at every collision, and then either leaves or takes this step, on 15 sites a nm². It assumes a free way to where the path begins, which may be a ready hole in the layer, so the real chance may be orders of magnitude lower.", "collisions_per_site_and_s_at_10_Pa": [12000.0, 11000.0, 10000.0], "log10_chance_per_collision_if_the_way_in_is_free": {"rev-vdW-DF2": [-1.1, -1.8, -2.2], "r²SCAN+rVV10": [-0.3, -0.9, -1.5], "optB88-vdW": [-1.3, -1.9, -2.3], "RPBE": [-13.9, -12.3, -11.2], "range": [13.6, 11.4, 9.7], "range_without_RPBE": [1.0, 1.0, 0.8]}}}, "in_rev-vdW-DF2": {"apart": {"CH3CH2OH*": "O to 2 Mo", "CH2CH2OH*": "C to 2 Mo; O to 1 Mo", "H*": "H to 3 Mo"}, "along_the_path": {"before": {"eV_against_the_top_on_the_structures_mesh": -0.64, "parting_C1–H4_Å": 1.12, "bonded": "O to 2 Mo"}, "top": {"eV_against_the_top_on_the_structures_mesh": 0.0, "parting_C1–H4_Å": 1.56, "bonded": "C to 1 Mo; H to 2 Mo; O to 2 Mo"}, "after": {"eV_against_the_top_on_the_structures_mesh": -0.76, "parting_C1–H4_Å": 2.67, "bonded": "C to 2 Mo; H to 3 Mo; O to 2 Mo"}}, "at_the_top": {"bonds_to_the_slab_Å": {"C1–Mo(s)": [2.41], "H4–Mo(s)": [1.82, 2.17], "O8–Mo(s)": [2.28, 2.42]}, "own_bonds_Å": {"C1–H2": 1.1, "C1–H3": 1.1, "C1–C5": 1.51, "C5–H6": 1.1, "C5–H7": 1.1, "C5–O8": 1.49, "O8–H9": 1.0}, "bader_charge_e": -0.22, "bader_charges_e": {"C1": -0.21, "H2": 0.04, "H3": 0.06, "H4": -0.13, "C5": 0.4, "H6": 0.06, "H7": 0.05, "O8": -1.1, "H9": 0.62}, "work_function_eV": {"the_layer_alone": 5.59, "with_it": 4.89}, "wavenumbers_cm-1": "1040i 124 162 179 244 273 332 502 563 741 752 850 894 1004 1102 1142 1221 1256 1371 1393 1444 1650 2926 2956 2985 3018 3256", "to_the_nearest_spectators_Å": ["H9–F(l) 1.73", "H6–F(l) 2.43", "H9–F(l) 2.70"], "structure_Å": "C1 0.00 0.00 2.30; H2 0.62 -0.91 2.29; H3 0.53 0.71 2.94; H4 -0.13 1.22 1.34; C5 -1.36 -0.26 2.88; H6 -1.83 0.65 3.26; H7 -1.33 -1.03 3.67; O8 -2.28 -0.80 1.84; H9 -3.19 -0.96 2.22; Mo(s) 0.15 0.16 -0.10; Mo(s) -0.79 2.71 -0.11; Mo(s) -1.82 -2.15 -0.11; Mo(s) -2.69 0.30 -0.12; F(l) -4.83 -1.04 1.68; F(l) -2.44 2.04 1.36; F(l) -3.71 -3.55 1.63"}}, "doubts": ["The barrier to getting through the layer from the gas has no estimate here, and may be what limits this step."], "run_times": ["a search for a fragment's layers with the learned potential PET-MAD (90 atoms): 5,253 s on 16 vCPUs (AMD EPYC).", "anneals by molecular dynamics, and relaxations with a learned potential, and not DFT (76 atoms): 202 s on one shared H100.", "relaxations with a learned potential, and not DFT (76 atoms): 2 s on one shared H100.", "rev-vdW-DF2 relaxation of a slab in our DFT code, 5 runs (76 atoms): 44 to 160 s each on 16 vCPUs (AMD EPYC, Intel Xeon).", "rev-vdW-DF2 single point on a slab in our DFT code, with a search for lower electronic states, 4 runs (76 to 85 atoms): 30 to 1,082 s each on 16 vCPUs (AMD EPYC, Intel Xeon).", "a search for a fragment's poses with the learned potential PET-MAD (73 atoms): 307 s on 16 vCPUs (AMD EPYC).", "a search for a step's saddles with the learned potential PET-MAD, 2 runs (73 to 85 atoms): 864 to 1,209 s each on 16 vCPUs (AMD EPYC).", "a search for a fragment's poses among spectators with the learned potential PET-MAD (85 atoms): 316 s on 16 vCPUs (AMD EPYC).", "rev-vdW-DF2 search for a saddle and its ends in our DFT code, with the learned potential PET-MAD choosing the steps (85 atoms): 1,218 s on 16 vCPUs (AMD EPYC).", "r²SCAN+rVV10 single point on a slab in our DFT code, with a search for lower electronic states, 2 runs (76 to 85 atoms): 131 to 332 s each on 16 vCPUs (AMD EPYC, Intel Xeon).", "optB88-vdW single point on a slab in our DFT code, with a search for lower electronic states, 2 runs (76 to 85 atoms): 52 to 228 s each on 16 vCPUs (AMD EPYC, Intel Xeon).", "RPBE single point on a slab in our DFT code, with a search for lower electronic states, 2 runs (76 to 85 atoms): 64 to 76 s each on 16 vCPUs (AMD EPYC, Intel Xeon).", "rev-vdW-DF2 force constants of an adsorbate by finite differences in our DFT code, 2 runs (85 atoms): 1,295 to 1,935 s each on 16 vCPUs (Intel Xeon)."]}